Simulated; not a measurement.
{"subject": "A step of wet etching: the Ga–P bond of Ga(OH)₂(H₂O)–PH₂, attacked in water by Br₂, as an oxidant, with 3 further water molecules", "context": "The cluster is a free molecule that stands for one site of GaP, with no lattice to hold it. A metal starts with at most four neighbours here, fewer than it has in many solids, and so may react far more easily than its film. Its levels include its uptake of water, which is taken to be fast, so they aren't like for like with a nonmetal's. It can take up only the case's own few waters, which it shares with any second metal, so it may still have too few. The etchant is met in bromine water, and HBr with an oxidant. Clusters and etchants are crossed systematically, so this needn't be a workable etch, and one step's rate isn't a film's etch rate.", "cluster_smiles": "[OH][Ga:1]([OH])(<-[OH2])[PH2:2]", "etchant_smiles": "[Br:3][Br:4]", "numbered_atoms": "1 is the centre, 2 leaves it, and 3 or an atom like it attacks, and parts from 4. Protons on N, O, S and halogens are free to move, so the names are of the starting forms.", "total_charge": 0, "method": {"search": "A learned potential (OrbMol-v2), with a correction for the solvent that we fitted to DFT, searched at random for the complexes, intermediates and saddles, with protons passing directly or by way of the other molecules. It kept only paths on which the named etchant breaks the named bond, though a water may bind the centre too, and which leave the cluster's other bonds whole. So an attack by another of the molecules, on another bond or on a capping group may be faster. Most of that search ran on a quicker network that we taught to copy the potential, which then refined the lowest. A second search tried more of the waters on each metal, and other ways of sharing them and their protons, at the minima and saddles of the likelier paths, and a third did so again at those that then seemed to decide the barrier. DFT converged those that seemed clearly lower, and ωB97M-V chose among them. B3LYP-D4 binds each of a metal's ligands about 10 kJ/mol more weakly than ωB97M-V. That, and its liking for H₃O⁺, were then allowed for in choosing those forms, the paths and the side wells. All structures are closed shells, so no path by way of radicals, or of the solid's own electrons and holes, was searched.", "structures_and_vibrations": "B3LYP-D4 in PySCF, in a C-PCM continuum of water with SMD's radii (but at least 2 Å for metals), then converged the lowest candidates, followed each saddle downhill to both its ends by relaxations in short steps, and gave the vibrations, by differences of its forces. Its basis is def2-SVP on H to F, and def2-TZVP on heavier atoms without the main groups' f functions, with diffuse functions on N, chalcogens and halogens. Every structure, vibration and energy here is from DFT or beyond. ", "energies": "Final energies are single points by PySCF, in the def2-TZVPD basis with density fitting, in SMD's continuum of water at 25 °C, with SMD18's radii for Br and I and at least 2 Å for each metal. Elements past Kr have def2's scalar-relativistic core potentials, and there is no other relativity, no spin–orbit coupling and no counterpoise correction. The second continuum is C-PCM, with 1.2 times the van der Waals radii (1.32 Å for H, and at least 2.4 Å for metals) and no surface tensions. The values in a vacuum are on the same structures. There most ions with two or more negative charges don't bind their last electrons, which only the basis holds in. CCSD(T) is a composite estimate of its basis limit in a vacuum, with ωB97M-V's solvation energy added: Hartree–Fock in quadruple zeta, MP2's correlation extrapolated from triple and quadruple zeta (both by PySCF), and Psi4's DLPNO-CCSD(T) less its local MP2 in triple zeta, with its normal cut-offs, but for a tight one on pairs and looser ones on triples. The bases are jun-cc-pV(n+d)Z for H, B to F and Al to Cl, cc-pwCVnZ for the d block, and aug-cc-pwCVnZ less its highest diffuse shell for the heavier p block, with core potentials from Cu on. The d block's outer cores and the heavier p block's d shells are correlated, and other cores are frozen. On 14 small reactions of ours, the local approximation was 0.014 eV (0.6% of their mean size) from canonical CCSD(T) on average, and at most 0.04 eV (3%), and bound every complex a little too weakly.", "charges_and_bond_orders": "Charges, Wiberg's bond orders (both in intrinsic atomic orbitals) and frontier levels are ωB97M-V's in SMD. Atoms are numbered by their lines in that point's own structure, and angles are in degrees.", "free_energies": "A free energy adds to each method's energy the zero-point and thermal terms of a rigid rotor and harmonic oscillator, with Grimme's free-rotor entropy for soft modes, at 1 mol/L. Each state is the lowest arrangement that was found for it, with no symmetry number or entropy of conformers, so values are for one bond. Changes of conformer and of hydrogen bonds, the moves of protons away from an intermediate's centre or within the reactants' and products' complexes, and a metal's uptake of water are all taken to be fast.", "barriers_and_rates": "The barrier is the largest rise in free energy along the path, from the separate reactants, their complex, or any intermediate that is reached before that rise's top. B3LYP-D4, with estimated thermal terms, judges which minima off the path are so reached. But where such a minimum seemed deep enough to raise the barrier, and its way in lay within about 30 kJ/mol of that top, ωB97M-V at 25 °C settles it for all methods. Every method's barrier is along the path that is lowest by ωB97M-V, which needn't be its own lowest. Rates are Eyring's, with no tunnelling or recrossing. The continuum is that of pure water at 25 °C at every temperature, which is a rough stand-in for a hot or concentrated bath, and its own entropy is counted in the energy. Bringing molecules together costs a gas's entropy here, so a barrier from the separate reactants probably grows too fast with temperature, by roughly 15 kJ/mol in 100 K, and these rates give no reliable activation energy."}, "known_errors": "These calculations missed their check against measurements, in every method. On 31 measured rates of molecules in water, ωB97M-V's barriers are 13 kJ/mol (17%) off on average, which is over a hundredfold in rate. It orders 49 of 53 clearly different pairs of molecules' rates rightly, but its differences are about as far off as the measured ones are large. Against 19 etch rates of Si, Ge and their compounds, each taken as one site's barrier, it's 27 kJ/mol (30%) off, and orders only 16 of 21 clear pairs rightly, so it doesn't predict selectivities. Its 22 activation energies are 30 kJ/mol (51%) too low on average. No molecule tested an oxidation, fluoride's attack on Si, or any bond of Si or Ge but Si–O, and nothing tested HfO₂, ZrO₂, a low-k film or any III–V compound but AlN. For metals, ωB97M-V's barriers are 15 kJ/mol (29%) too low on average for eight exchanges on dissolved Al and Ga. Against nine etch rates of metals' oxides they are 44 (54%) too low, and order only 8 of 14 clear pairs rightly. The products' complex is the lowest oxidised form that was found, which may lie further steps beyond the last saddle. In our own tests, three new searches in place of the one, with an earlier and less thorough way of following them up, moved 102 barriers by 4 kJ/mol (6%) on average, 13 of them by over 10, and by at most 26. Converging and vibrating the structures again in a triple-zeta basis on every atom moved 21 smaller cases' barriers by 1.2 kJ/mol (1.4%) on average, and by at most 4. The forces leave out the grid's response. Adding it, on a finer grid, moved 34 structures' free energies by 0.3 kJ/mol on average (0.4% of a typical barrier), and by at most 3.", "separate_reactants": {"about": "The zero of every level is the cluster alone at 1 mol/L, and the etchant together with its waters at 1 mol/L, each in the continuum. Its metal has taken up no more water there, so the other levels include any that it then binds.", "cluster": {"centre": "Ga2", "centre's_charge": 1.12, "centre's_neighbours": [{"atoms": "Ga2–P5", "group": "PH₂, which leaves", "length_ang": 2.334, "bond_order": 0.93, "charge": -0.23}, {"atoms": "Ga2–O1", "group": "OH", "length_ang": 1.851, "bond_order": 0.69, "charge": -0.94, "hydrogen_bonds_accepted": 0, "angle_from_the_leaving_atom": 122}, {"atoms": "Ga2–O3", "group": "OH", "length_ang": 1.849, "bond_order": 0.69, "charge": -0.94, "hydrogen_bonds_accepted": 0, "angle_from_the_leaving_atom": 123}, {"atoms": "Ga2–O4", "group": "OH₂", "length_ang": 2.085, "bond_order": 0.33, "charge": -0.68, "hydrogen_bonds_accepted": 0, "angle_from_the_leaving_atom": 106}], "highest_filled_eV": -9.185, "lowest_empty_eV": 0.52}, "etchant_with_its_waters": {"molecules": "Br₂ + 3 H₂O", "highest_filled_eV": -10.141}}, "mechanism": "oxidation in several steps", "lowest_path_found": [{"point": "the reactants' complex", "molecules": "GaH₆PO₃ + Br₂ + 3 H₂O", "free_energy_at_25_C_kJ_per_mol": {"ωB97M-V": 10.1, "PBE0-D3(BJ)": 1.1, "r²SCAN-D4": -0.1, "LC-ωPBE-D3(BJ)": 7.9, "ωB97M-V in C-PCM": -0.5}, "energy_without_thermal_terms_by_ωB97M-V_kJ_per_mol": -59.7, "centre": "Ga2", "centre's_charge": 1.09, "centre's_neighbours": [{"atoms": "Ga2–P5", "group": "PH₂, which leaves", "length_ang": 2.332, "bond_order": 0.95, "charge": -0.21}, {"atoms": "Ga2–O1", "group": "OH", "length_ang": 1.864, "bond_order": 0.65, "charge": -0.89, "hydrogen_bonds_accepted": 1, "angle_from_the_leaving_atom": 120}, {"atoms": "Ga2–O3", "group": "OH", "length_ang": 1.862, "bond_order": 0.65, "charge": -0.89, "hydrogen_bonds_accepted": 1, "angle_from_the_leaving_atom": 119}, {"atoms": "Ga2–O4", "group": "OH₂", "length_ang": 2.024, "bond_order": 0.38, "charge": -0.7, "hydrogen_bonds_accepted": 0, "angle_from_the_leaving_atom": 110}]}, {"point": "held point 1", "what": "No lower saddle was found for this part, in which P5–Br6 forms and Br6–Br7 breaks. In its place this is the structure relaxed with P5–Br6 held apart, from which DFT falls to the bonded side when it's let go.", "force_left_on_that_bond_eV_per_ang": 0.13, "free_energy_at_25_C_kJ_per_mol": {"ωB97M-V": 8.2, "PBE0-D3(BJ)": -0.8, "r²SCAN-D4": -0.8, "LC-ωPBE-D3(BJ)": 4.7, "ωB97M-V in C-PCM": -3.9}, "energy_without_thermal_terms_by_ωB97M-V_kJ_per_mol": -57.9, "note": "By ωB97M-V, with the thermal terms, it lies under a neighbouring minimum, and so is no barrier from that side.", "centre": "Ga2", "centre's_charge": 1.08, "centre's_neighbours": [{"atoms": "Ga2–P5", "group": "PH₂, which leaves", "length_ang": 2.344, "bond_order": 0.94, "charge": -0.21}, {"atoms": "Ga2–O1", "group": "OH", "length_ang": 1.863, "bond_order": 0.65, "charge": -0.89, "hydrogen_bonds_accepted": 1, "angle_from_the_leaving_atom": 120}, {"atoms": "Ga2–O3", "group": "OH", "length_ang": 1.861, "bond_order": 0.65, "charge": -0.89, "hydrogen_bonds_accepted": 1, "angle_from_the_leaving_atom": 122}, {"atoms": "Ga2–O4", "group": "OH₂", "length_ang": 2.003, "bond_order": 0.41, "charge": -0.71, "hydrogen_bonds_accepted": 0, "angle_from_the_leaving_atom": 105}], "other_changing_bonds": [{"atoms": "P5–Br6", "length_ang": 3.866, "bond_order": 0}], "other_imaginary_modes_counted_as_real_per_cm": ["43i"]}, {"point": "intermediate 1", "what": "an intermediate with the bond whole, and no new group other than water on the metal, after the oxidant has split", "molecules": "GaH₁₀PO₅Br⁺ + Br⁻ + H₂O", "free_energy_at_25_C_kJ_per_mol": {"ωB97M-V": -164.2, "PBE0-D3(BJ)": -158.8, "r²SCAN-D4": -171.7, "LC-ωPBE-D3(BJ)": -163.4, "ωB97M-V in C-PCM": -173.3}, "energy_without_thermal_terms_by_ωB97M-V_kJ_per_mol": -246.6, "centre": "Ga2", "centre's_charge": 1.23, "centre's_neighbours": [{"atoms": "Ga2–P5", "group": "PH₂(Br), which leaves", "length_ang": 2.871, "bond_order": 0.3, "charge": 0.34}, {"atoms": "Ga2–O1", "group": "OH", "length_ang": 1.885, "bond_order": 0.61, "charge": -0.89, "hydrogen_bonds_accepted": 1, "angle_from_the_leaving_atom": 91}, {"atoms": "Ga2–O3", "group": "OH₂", "length_ang": 2.05, "bond_order": 0.35, "charge": -0.67, "hydrogen_bonds_accepted": 0, "angle_from_the_leaving_atom": 171}, {"atoms": "Ga2–O4", "group": "OH₂", "length_ang": 2.044, "bond_order": 0.38, "charge": -0.7, "hydrogen_bonds_accepted": 0, "angle_from_the_leaving_atom": 83}, {"atoms": "Ga2–O9", "group": "OH₂", "length_ang": 2.09, "bond_order": 0.34, "charge": -0.68, "hydrogen_bonds_accepted": 0, "angle_from_the_leaving_atom": 88}, {"atoms": "Ga2–O10", "group": "OH", "length_ang": 1.866, "bond_order": 0.65, "charge": -0.94, "hydrogen_bonds_accepted": 0, "angle_from_the_leaving_atom": 87}]}, {"point": "held point 2", "what": "No clearly lower saddle was found for this part, in which Ga2–P5 breaks. So B3LYP-D4 held that bond at a series of lengths, and relaxed each structure from its neighbour, starting from an arrangement that the learned potential had searched for. This is that scan's highest point.", "scan's_lengths_ang": [2.87, 2.91, 3.07, 3.23, 3.39, 3.55], "scan's_B3LYP-D4_energies_above_a_minimum_with_the_bond_whole_kJ_per_mol": [2.9, 2.9, 2.9, 3.2, 3.4, 3.2], "free_energy_at_25_C_kJ_per_mol": {"ωB97M-V": -158.7, "PBE0-D3(BJ)": -151.2, "r²SCAN-D4": -163.8, "LC-ωPBE-D3(BJ)": -153.8, "ωB97M-V in C-PCM": -165.3}, "energy_without_thermal_terms_by_ωB97M-V_kJ_per_mol": -242.4, "centre": "Ga2", "centre's_charge": 1.31, "centre's_neighbours": [{"atoms": "Ga2–P5", "group": "PH₂(Br), which leaves", "length_ang": 3.389, "bond_order": 0.12, "charge": 0.29}, {"atoms": "Ga2–O1", "group": "OH", "length_ang": 1.882, "bond_order": 0.61, "charge": -0.9, "hydrogen_bonds_accepted": 1, "angle_from_the_leaving_atom": 91}, {"atoms": "Ga2–O3", "group": "OH₂", "length_ang": 1.989, "bond_order": 0.4, "charge": -0.69, "hydrogen_bonds_accepted": 0, "angle_from_the_leaving_atom": 168}, {"atoms": "Ga2–O4", "group": "OH₂", "length_ang": 2.044, "bond_order": 0.36, "charge": -0.68, "hydrogen_bonds_accepted": 0, "angle_from_the_leaving_atom": 74}, {"atoms": "Ga2–O9", "group": "OH₂", "length_ang": 2.089, "bond_order": 0.35, "charge": -0.68, "hydrogen_bonds_accepted": 0, "angle_from_the_leaving_atom": 83}, {"atoms": "Ga2–O10", "group": "OH", "length_ang": 1.845, "bond_order": 0.7, "charge": -0.93, "hydrogen_bonds_accepted": 0, "angle_from_the_leaving_atom": 80}]}, {"point": "the products' complex", "molecules": "GaH₃O₂Br₂ + H₃PO + 3 H₂O", "free_energy_at_25_C_kJ_per_mol": {"ωB97M-V": -270.6, "PBE0-D3(BJ)": -276.7, "r²SCAN-D4": -281.3, "LC-ωPBE-D3(BJ)": -291.4, "ωB97M-V in C-PCM": -285.1}, "energy_without_thermal_terms_by_ωB97M-V_kJ_per_mol": -350.9, "centre": "Ga2", "centre's_charge": 0.95, "centre's_neighbours": [{"atoms": "Ga2–P5", "group": "PH₃(O), which leaves", "length_ang": 4.238, "bond_order": 0, "charge": 1.26}, {"atoms": "Ga2–O3", "group": "OH", "length_ang": 1.84, "bond_order": 0.67, "charge": -0.88, "hydrogen_bonds_accepted": 1}, {"atoms": "Ga2–O4", "group": "OH₂", "length_ang": 1.931, "bond_order": 0.46, "charge": -0.73, "hydrogen_bonds_accepted": 0}, {"atoms": "Ga2–Br6", "group": "Br", "length_ang": 2.361, "bond_order": 0.87, "charge": -0.37, "hydrogen_bonds_accepted": 0}, {"atoms": "Ga2–Br7", "group": "Br", "length_ang": 2.355, "bond_order": 0.9, "charge": -0.36, "hydrogen_bonds_accepted": 0}]}], "barrier": {"at_25_C_kJ_per_mol": {"ωB97M-V": 10.1, "PBE0-D3(BJ)": 7.6, "r²SCAN-D4": 7.9, "LC-ωPBE-D3(BJ)": 9.6, "ωB97M-V in C-PCM": 8.1}, "range_over_the_methods_kJ_per_mol": 2.5, "that_range_as_percent_of_ωB97M-V's_barrier": 25, "by_ωB97M-V_it_runs": "from the separate reactants to the reactants' complex", "its_parts_by_ωB97M-V_kJ_per_mol": {"energy_in_a_vacuum": -153.1, "the_continuum": 93.5, "zero_point_energy": 10.4, "thermal_enthalpy": -3.8, "minus_T_times_entropy": 63.1}, "the_same_rise_by_the_structures'_B3LYP-D4_kJ_per_mol": -1.7}, "rates": [{"celsius": 25, "barrier_by_ωB97M-V_kJ_per_mol": 10.1, "log10_of_the_rate_per_second_with_1_mol_per_L_of_etchant": {"ωB97M-V": 11.0, "PBE0-D3(BJ)": 11.5, "r²SCAN-D4": 11.4, "LC-ωPBE-D3(BJ)": 11.1, "ωB97M-V in C-PCM": 11.4}}, {"celsius": 80, "barrier_by_ωB97M-V_kJ_per_mol": 22.2, "log10_of_the_rate_per_second_with_1_mol_per_L_of_etchant": {"ωB97M-V": 9.6, "PBE0-D3(BJ)": 10.9, "r²SCAN-D4": 11.1, "LC-ωPBE-D3(BJ)": 9.9, "ωB97M-V in C-PCM": 11.1}}], "ways_into_side_wells": [{"from": "intermediate 1", "to": "an intermediate with the bond whole, and no new group other than water on the metal, after the oxidant has split", "point": "held point 3", "what": "No lower saddle was found for this part, in which P5–Br7 forms. In its place this is the structure relaxed with P5–Br7 held apart, from which DFT falls to the bonded side when it's let go.", "force_left_on_that_bond_eV_per_ang": 0.09, "free_energy_at_25_C_kJ_per_mol": {"ωB97M-V": -135.4, "PBE0-D3(BJ)": -148.1, "r²SCAN-D4": -144.7, "LC-ωPBE-D3(BJ)": -154.8, "ωB97M-V in C-PCM": -146.2}, "energy_without_thermal_terms_by_ωB97M-V_kJ_per_mol": -211.8, "centre": "Ga2", "centre's_charge": 1.25, "centre's_neighbours": [{"atoms": "Ga2–P5", "group": "PH₂(Br), which leaves", "length_ang": 2.47, "bond_order": 0.58, "charge": 0.42}, {"atoms": "Ga2–O1", "group": "OH", "length_ang": 1.826, "bond_order": 0.71, "charge": -0.87, "hydrogen_bonds_accepted": 1, "angle_from_the_leaving_atom": 108}, {"atoms": "Ga2–O3", "group": "OH", "length_ang": 1.813, "bond_order": 0.76, "charge": -0.92, "hydrogen_bonds_accepted": 0, "angle_from_the_leaving_atom": 109}, {"atoms": "Ga2–O4", "group": "OH₂", "length_ang": 1.912, "bond_order": 0.49, "charge": -0.73, "hydrogen_bonds_accepted": 0, "angle_from_the_leaving_atom": 101}], "other_changing_bonds": [{"atoms": "P5–Br7", "length_ang": 4.267, "bond_order": 0}]}, {"from": "an intermediate with the bond whole, and no new group other than water on the metal, after the oxidant has split", "to": "an intermediate with the bond whole, and a new group other than water on the metal, after the oxidant has split", "point": "saddle 1", "what": "Between the two ends of its descents, Ga2–Br6 forms and P5–Br6 breaks.", "unstable_mode_per_cm": "23i", "that_mode_mostly_changes": ["Ga2–Br6"], "free_energy_at_25_C_kJ_per_mol": {"ωB97M-V": -155.6, "PBE0-D3(BJ)": -169.9, "r²SCAN-D4": -171.3, "LC-ωPBE-D3(BJ)": -170.8, "ωB97M-V in C-PCM": -164.3}, "energy_without_thermal_terms_by_ωB97M-V_kJ_per_mol": -230.8, "centre": "Ga2", "centre's_charge": 1.16, "centre's_neighbours": [{"atoms": "Ga2–P5", "group": "PH₂(Br)(Br), which leaves", "length_ang": 2.418, "bond_order": 0.61, "charge": 0.42}, {"atoms": "Ga2–O1", "group": "OH", "length_ang": 1.841, "bond_order": 0.67, "charge": -0.88, "hydrogen_bonds_accepted": 1, "angle_from_the_leaving_atom": 110}, {"atoms": "Ga2–O3", "group": "OH", "length_ang": 1.827, "bond_order": 0.73, "charge": -0.92, "hydrogen_bonds_accepted": 0, "angle_from_the_leaving_atom": 112}, {"atoms": "Ga2–O4", "group": "OH₂", "length_ang": 1.943, "bond_order": 0.46, "charge": -0.72, "hydrogen_bonds_accepted": 0, "angle_from_the_leaving_atom": 104}, {"atoms": "Ga2–Br6", "group": "Br(P)", "length_ang": 3.088, "bond_order": 0.22, "charge": -0.62, "hydrogen_bonds_accepted": 0, "angle_from_the_leaving_atom": 60}], "other_changing_bonds": [{"atoms": "P5–Br6", "length_ang": 2.821, "bond_order": 0.25}], "other_imaginary_modes_counted_as_real_per_cm": ["15i"]}, {"from": "an intermediate with the bond whole, and a new group other than water on the metal, after the oxidant has split", "to": "an intermediate with the bond whole, and a new group other than water on the metal, after the oxidant has split", "point": "held point 4", "what": "No lower saddle was found for this part, in which P5–O8 forms. In its place this is the structure relaxed with P5–O8 held apart, from which DFT falls to the bonded side when it's let go.", "force_left_on_that_bond_eV_per_ang": 0.06, "free_energy_at_25_C_kJ_per_mol": {"ωB97M-V": -147.2, "PBE0-D3(BJ)": -158.8, "r²SCAN-D4": -153.6, "LC-ωPBE-D3(BJ)": -166.5, "ωB97M-V in C-PCM": -157.5}, "energy_without_thermal_terms_by_ωB97M-V_kJ_per_mol": -224.1, "centre": "Ga2", "centre's_charge": 0.99, "centre's_neighbours": [{"atoms": "Ga2–P5", "group": "PH₂(Br), which leaves", "length_ang": 2.48, "bond_order": 0.58, "charge": 0.43}, {"atoms": "Ga2–O1", "group": "OH", "length_ang": 1.829, "bond_order": 0.7, "charge": -0.89, "hydrogen_bonds_accepted": 1, "angle_from_the_leaving_atom": 108}, {"atoms": "Ga2–O3", "group": "OH", "length_ang": 1.838, "bond_order": 0.67, "charge": -0.88, "hydrogen_bonds_accepted": 1, "angle_from_the_leaving_atom": 106}, {"atoms": "Ga2–Br6", "group": "Br", "length_ang": 2.363, "bond_order": 0.89, "charge": -0.36, "hydrogen_bonds_accepted": 0, "angle_from_the_leaving_atom": 102}], "other_changing_bonds": [{"atoms": "P5–O8", "length_ang": 3.328, "bond_order": 0}], "other_imaginary_modes_counted_as_real_per_cm": ["14i"]}, {"from": "intermediate 1", "to": "an intermediate with the bond whole, and no new group other than water on the metal, after the oxidant has split", "point": "held point 5", "what": "No lower saddle was found for this part, in which P5–O9 forms. In its place this is the structure relaxed with P5–O9 held apart, from which DFT falls to the bonded side when it's let go.", "force_left_on_that_bond_eV_per_ang": 0.07, "free_energy_at_25_C_kJ_per_mol": {"ωB97M-V": -133.2, "PBE0-D3(BJ)": -144.8, "r²SCAN-D4": -141.4, "LC-ωPBE-D3(BJ)": -151.6, "ωB97M-V in C-PCM": -135.9}, "energy_without_thermal_terms_by_ωB97M-V_kJ_per_mol": -211.9, "centre": "Ga2", "centre's_charge": 1.26, "centre's_neighbours": [{"atoms": "Ga2–P5", "group": "PH₂(Br), which leaves", "length_ang": 2.463, "bond_order": 0.59, "charge": 0.41}, {"atoms": "Ga2–O1", "group": "OH", "length_ang": 1.817, "bond_order": 0.76, "charge": -0.91, "hydrogen_bonds_accepted": 0, "angle_from_the_leaving_atom": 110}, {"atoms": "Ga2–O3", "group": "OH", "length_ang": 1.829, "bond_order": 0.7, "charge": -0.89, "hydrogen_bonds_accepted": 1, "angle_from_the_leaving_atom": 108}, {"atoms": "Ga2–O4", "group": "OH₂", "length_ang": 1.917, "bond_order": 0.49, "charge": -0.72, "hydrogen_bonds_accepted": 0, "angle_from_the_leaving_atom": 100}], "other_changing_bonds": [{"atoms": "P5–O9", "length_ang": 3.328, "bond_order": 0}]}], "net_reaction": {"about": "That bond's reaction with the neutral reagent, between separate molecules in the continuum with no explicit water, each at 1 mol/L but for water, which is pure. The path's own products may differ from these, as by taking up water. Against eight measured equilibria, ωB97M-V's net reactions are 28 kJ/mol (109%) too favourable for the four in which HF replaces a borate's OH, and 6 (47%) off on average for the rest.", "smiles": "BrBr + [OH][Ga]([OH])(<-[OH2])[PH2] >> PBr + [OH][Ga]([OH])(<-[OH2])[Br]", "free_energy_at_25_C_kJ_per_mol": {"ωB97M-V": -206.9, "PBE0-D3(BJ)": -201.0, "r²SCAN-D4": -204.6, "LC-ωPBE-D3(BJ)": -206.8, "CCSD(T)": -200.7, "ωB97M-V in C-PCM": -205.3}, "energy_without_thermal_terms_by_ωB97M-V_kJ_per_mol": -206.7}, "other_saddles_or_held_points": {"about": "These are the structures' own B3LYP-D4 energies, with no thermal terms, above the reactants' complex. None is on the paths above.", "list": [{"between": ["the products' complex", "an intermediate with the bond whole, and a new group other than water on the metal, after the oxidant has split"], "is_a_saddle": true, "energy_kJ_per_mol": -199.6, "changing_bonds_ang": ["Ga–P 3.16"]}, {"between": ["the products' complex", "an intermediate with the bond whole, and a new group other than water on the metal, after the oxidant has split"], "is_a_saddle": true, "energy_kJ_per_mol": -163.5, "changing_bonds_ang": ["Ga–P 2.83"]}, {"between": ["the products' complex", "an intermediate with the bond whole, and a new group other than water on the metal, after the oxidant has split"], "is_a_saddle": true, "energy_kJ_per_mol": -157.1, "changing_bonds_ang": ["Ga–P 2.78", "P–O 2.39"]}, {"between": ["the products' complex", "an intermediate with the bond whole, and no new group other than water on the metal, after the oxidant has split"], "is_a_saddle": true, "energy_kJ_per_mol": -143.1, "changing_bonds_ang": ["Ga–P 2.46", "Ga–Br 2.73", "P–Br 2.99"]}, {"between": ["an intermediate with the bond whole, and no new group other than water on the metal, after the oxidant has split", "an intermediate with the bond whole, and a new group other than water on the metal, after the oxidant has split"], "is_a_saddle": true, "energy_kJ_per_mol": -143.0, "changing_bonds_ang": ["O–H 1.30", "Ga–Br 3.67", "P–Br 2.62", "P–O 1.82", "O–H 1.15"]}, {"between": ["intermediate 1", "an intermediate with the bond whole, and a new group other than water on the metal, after the oxidant has split"], "is_a_saddle": true, "energy_kJ_per_mol": -127.6, "changing_bonds_ang": ["O–H 1.52", "O–H 1.52", "O–H 1.03", "O–H 1.24", "O–H 1.18", "O–H 1.03"]}]}, "starts_in_the_search": 7267, "doubts": ["Some of these results are doubtful; see the notes after them."], "series": ["Ga(OH)₂(H₂O) bound to an element of group V, in which what changes is the group that leaves", "M(OH)₂(H₂O)–PH₂, in which what changes is the element M", "Ga(OH)₂(H₂O)–PH₂ with each etchant"], "structures_ang": {"the separate cluster": ["O -1.151 -0.376 1.801", "Ga -0.416 0.372 0.276", "O -0.012 2.095 0.812", "O 1.518 -0.405 0.326", "P -1.247 -0.120 -1.848", "H -1.547 -1.241 1.620", "H 0.282 2.644 0.070", "H 1.588 -1.322 0.006", "H 1.930 -0.399 1.209", "H -0.044 0.250 -2.509", "H -0.902 -1.498 -1.764"], "the reactants' complex": ["O -1.061 -1.975 0.313", "Ga 0.651 -1.240 0.389", "O 0.546 0.250 1.499", "O 0.615 -0.291 -1.399", "P 2.521 -2.626 0.521", "Br 2.622 1.516 -1.529", "Br 4.368 3.101 -1.644", "O -2.886 0.021 0.259", "O -1.507 1.045 -1.785", "O -1.674 1.520 2.272", "H -1.182 -2.680 0.966", "H 1.410 0.557 1.807", "H -2.589 0.598 1.001", "H 0.731 -0.888 -2.159", "H 2.380 -3.100 -0.813", "H 3.429 -1.589 0.171", "H -2.097 0.735 -1.036", "H -2.286 -0.769 0.324", "H -1.355 1.990 -1.625", "H -0.243 0.268 -1.578", "H -0.806 1.102 2.013", "H -1.586 2.455 2.034"], "held point 1": ["O -0.240 0.038 1.598", "Ga -0.147 -1.068 0.102", "O -1.020 -0.104 -1.228", "O 1.739 -0.832 -0.530", "P -0.434 -3.382 0.344", "Br -3.828 -1.657 1.015", "Br -5.897 -0.589 1.356", "O 1.237 2.274 1.701", "O 0.118 2.079 -2.296", "O 2.314 1.652 -0.731", "H -0.193 -0.468 2.423", "H -1.404 -0.685 -1.901", "H 2.033 0.156 -0.608", "H 2.407 -1.292 0.004", "H -1.539 -3.493 -0.545", "H -1.226 -3.321 1.525", "H 1.856 2.196 2.442", "H 0.694 1.436 1.723", "H 0.262 1.917 -3.241", "H -0.330 1.256 -1.954", "H 1.588 1.911 -1.354", "H 2.008 1.978 0.153"], "intermediate 1": ["O -0.201 1.510 1.142", "Ga 0.628 -0.100 0.617", "O 2.534 0.605 0.887", "O 0.656 0.568 -1.315", "P -1.903 -1.189 -0.190", "Br -3.256 -0.575 1.638", "Br -0.582 -2.115 -2.667", "O -1.111 2.518 -1.113", "O 1.544 -1.753 -0.276", "O 0.497 -1.195 2.121", "H -0.745 1.386 1.933", "H 2.577 1.566 1.036", "H 0.354 -0.110 -1.965", "H 0.027 1.346 -1.417", "H -2.289 -2.543 -0.162", "H -2.819 -0.729 -1.156", "H -0.908 2.312 -0.157", "H -0.797 3.423 -1.262", "H 1.045 -2.104 -1.056", "H 1.583 -2.482 0.367", "H 0.003 -0.751 2.825", "H 3.164 0.413 0.170"], "held point 2": ["O -0.425 1.627 0.842", "Ga 0.377 -0.034 0.469", "O 2.254 0.530 0.811", "O 0.306 0.558 -1.487", "P -2.559 -1.223 -0.737", "Br -4.179 -0.678 0.913", "Br -0.822 -2.053 -3.014", "O 1.814 3.096 0.930", "O 1.149 -1.724 -0.486", "O -0.214 -1.000 1.925", "H -0.925 1.586 1.670", "H 2.300 1.539 0.871", "H -0.025 -0.107 -2.145", "H -0.272 1.337 -1.571", "H -2.900 -2.595 -0.748", "H -3.411 -0.870 -1.809", "H 1.979 3.519 1.787", "H 0.875 2.762 0.969", "H 0.619 -2.055 -1.256", "H 1.301 -2.492 0.091", "H -0.153 -1.960 1.818", "H 2.913 0.238 0.159"], "the products' complex": ["O -2.583 -1.608 1.648", "Ga -1.514 1.183 -0.598", "O -3.098 0.344 -0.183", "O -0.309 -0.182 -1.242", "P 2.655 1.942 -0.665", "Br -0.613 2.054 1.403", "Br -1.622 2.773 -2.332", "O 1.971 -1.286 1.272", "O 2.183 0.514 -0.853", "O -0.361 -2.280 0.204", "H -3.292 -2.268 1.643", "H 1.740 2.905 -1.121", "H 0.657 0.094 -1.173", "H 2.136 -0.648 0.541", "H 3.851 2.223 -1.346", "H 2.911 2.282 0.674", "H 2.744 -1.870 1.276", "H -3.543 -0.013 -0.968", "H -1.127 -2.128 0.813", "H -2.862 -0.917 0.993", "H -0.378 -1.061 -0.698", "H 0.454 -2.053 0.715"], "held point 3": ["O 0.308 0.842 2.237", "Ga 0.931 -0.158 0.841", "O 2.653 -0.722 0.850", "O 0.502 0.870 -0.713", "P -0.568 -2.098 0.543", "Br -2.593 -1.749 1.384", "Br 2.981 -2.848 -1.705", "O -1.983 1.547 -0.764", "O -2.099 2.031 1.889", "O 1.225 -0.355 -2.874", "H 0.448 0.415 3.096", "H 2.822 -1.358 0.119", "H 0.779 0.423 -1.586", "H -0.479 1.152 -0.788", "H -0.183 -3.306 1.152", "H -0.845 -2.481 -0.781", "H -2.118 1.799 0.190", "H -2.156 2.352 -1.275", "H -1.219 1.614 2.085", "H -1.993 2.967 2.117", "H 1.805 0.181 -3.439", "H 1.784 -1.118 -2.580"], "saddle 1": ["O -0.041 0.925 2.107", "Ga 0.862 -0.246 1.011", "O 2.592 -0.780 1.255", "O 0.935 0.843 -0.596", "P -0.587 -2.089 0.419", "Br 0.038 -2.303 3.161", "Br -1.183 -2.033 -1.832", "O -1.324 1.885 -1.328", "O -2.510 1.131 0.977", "O 2.261 -0.317 -2.550", "H -0.164 0.525 2.983", "H 3.154 -0.421 0.550", "H 1.411 0.433 -1.379", "H 0.067 1.265 -0.917", "H -0.101 -3.399 0.437", "H -1.883 -2.140 0.938", "H -1.864 1.683 -0.517", "H -1.273 2.852 -1.370", "H -1.654 1.083 1.479", "H -3.042 1.798 1.436", "H 1.728 -0.978 -3.021", "H 2.580 0.283 -3.242"], "held point 4": ["O 0.802 1.531 -0.718", "Ga 1.585 0.710 0.715", "O 0.518 0.743 2.212", "O -1.930 -1.482 -0.645", "P 1.869 -1.687 0.144", "Br 3.813 1.393 1.112", "Br 3.005 -2.754 1.729", "O -0.023 -0.533 -2.339", "O -2.055 0.381 1.330", "O -1.589 2.692 -0.163", "H 0.520 0.859 -1.385", "H 0.921 0.316 2.984", "H -1.971 -0.836 0.111", "H -1.637 -2.317 -0.249", "H 2.602 -2.000 -1.014", "H 0.715 -2.480 0.014", "H -0.417 -0.362 -3.207", "H -0.755 -0.900 -1.779", "H -1.164 0.410 1.754", "H -2.065 1.210 0.799", "H -0.698 2.316 -0.394", "H -2.048 2.791 -1.010"], "held point 5": ["O 1.740 -2.275 1.461", "Ga 1.275 -0.584 0.983", "O 2.263 0.913 1.343", "O 1.087 -0.628 -0.924", "P -1.058 -0.125 1.625", "Br -2.143 -1.985 2.183", "Br -3.027 0.246 -1.773", "O -0.043 1.564 -1.780", "O 0.273 2.798 0.758", "O -0.839 -2.220 -1.586", "H 1.823 -2.373 2.422", "H 2.599 0.916 2.254", "H 0.393 -1.315 -1.224", "H 0.750 0.248 -1.303", "H -1.284 0.709 2.734", "H -1.885 0.391 0.600", "H 0.203 1.947 -2.637", "H -0.978 1.253 -1.879", "H 1.047 2.269 1.050", "H 0.123 2.485 -0.158", "H -1.573 -1.570 -1.705", "H -0.748 -2.663 -2.444"]}, "notes_on_the_results": {"doubts": ["For saddle 1: the surface is so flat that the vibrations don't confirm it as a saddle.", "The highest point of the climb is the reactants' complex, and no saddle, so the barrier is only a rough one."]}, "run_times": ["search by a learned potential (OrbMol-v2) plus a model of solvation, 7 runs (11 to 22 atoms): 83 to 3,490 s each on 16 vCPUs (AMD EPYC, Intel Xeon).", "convergence of saddles, with the descents to their ends, by B3LYP-D4 in C-PCM water, in PySCF, 24 runs (22 atoms): 185 to 4,506 s each on 8 vCPUs (AMD EPYC, Intel Xeon).", "relaxation of the lowest candidates by B3LYP-D4 in C-PCM water, in PySCF, 13 runs (22 atoms): 112 to 1,095 s each on 8 vCPUs (AMD EPYC, Intel Xeon).", "vibrations by B3LYP-D4 in C-PCM water, in PySCF, 14 runs (22 atoms): 796 to 1,230 s each on 16 vCPUs (AMD EPYC, Intel Xeon).", "def2-TZVPD single points in PySCF, in four functionals in SMD water, and in ωB97M-V also in C-PCM and a vacuum, 28 runs (2 to 22 atoms): 29 to 1,172 s each on 4 vCPUs (AMD EPYC, Intel Xeon).", "relaxed scan of a bond by B3LYP-D4 in C-PCM water, in PySCF (22 atoms): 785 s on 8 vCPUs (AMD EPYC).", "relaxation of the lowest candidates by B3LYP-D4 in C-PCM water, in PySCF, 5 runs (2 to 11 atoms): 15 to 268 s each on 4 vCPUs (AMD EPYC).", "vibrations by B3LYP-D4 in C-PCM water, in PySCF, 5 runs (2 to 11 atoms): 10 to 253 s each on 4 vCPUs (AMD EPYC).", "search by a learned potential (OrbMol-v2) plus a model of solvation, 3 runs (2 to 9 atoms): 14 to 193 s each on 4 vCPUs (AMD EPYC)."]}